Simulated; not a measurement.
{"formula": "LiAcIr2Ga2", "space_group": "P-3m1", "property": "Bader charges", "method": {"name": "r²SCAN, with Bader's analysis of the density", "program": "our DFT code", "known_error": "In our tests on over 100 crystals, our DFT code's and VASP's mean charges of an element differed by 0.01 e in the median, and by about 0.3 e at most, in perchlorates, where our DFT code's match a calculation with all the electrons."}, "notes": ["A Bader charge is not an oxidation state: in a salt it's usually smaller, and in an alloy it also counts how the atoms share the space.", "Our own script averages the atoms' charges, and gives any maximum of the density on a bond between two like atoms of a non-metal or metalloid to those atoms.", "Electrons between the atoms, as in an electride, count as an atom's unless the density has a maximum there.", "The values leave out spin–orbit coupling."], "values": {"mean_charges_e": {"Li": 0.86, "Ac": 1.72, "Ir": -1.61, "Ga": 0.32}, "mean_basin_volumes_Å3": {"Li": 3.2, "Ac": 24.9, "Ir": 27.9, "Ga": 15.4}}, "structure": {"cell": {"a": 4.301, "c": 7.167}, "sites": [["Li", "1a", 0, 0, 0], ["Ac", "1b", 0, 0, 0.5], ["Ir", "2d", "1/3", "2/3", 0.2023], ["Ga", "2d", "1/3", "2/3", 0.8421]], "relaxed_in": "r²SCAN", "starting_structure": "a calculated one from the Alexandria database"}, "ground_state": {"method": "r²SCAN", "program": "our DFT code", "energy_above_hull_meV_per_atom": 0, "magnetic_order": "none"}, "run_times": {"this_property": ["Our DFT code, r²SCAN single point with Bader charges (6 atoms, 972 k-points): 38 s on 4 vCPUs (Intel Xeon)."]}}